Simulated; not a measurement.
{"formula": "C14H8Cu2N6O", "space_group": "C2/c", "property": "point defect", "of": {"defect": "S on O's site"}, "method": {"name": "r²SCAN+rVV10 supercell at one k-point, searched from several starting structures in PBEsol, corrected for its size, and set against HSE06's band edges", "program": "VASP 6.6.1, with our DFT code for the band edges and the permittivity, and pydefect 0.10.1 for the correction"}, "notes": ["Charges from +2 to −2 were calculated, in a supercell of 124 atoms whose images lie 9.6 Å apart. There, at one mean-value k-point, away from Γ, VASP relaxed 14 defect structures with PBEsol, and then, with r²SCAN+rVV10, the best at each charge that the defect held. A relaxation stops, often at its first step in the second functional, once it is predicted to gain under 4 meV more in the first or 8 meV in the second, and that gain is counted. One that runs out of steps may have up to 50 meV left. The size correction (after Kumagai and Oba) uses a static permittivity of 3.7 to 4.9 by axis.", "An electron that might trap itself beside it wasn't sought. Only the nearest neighbours are listed, so longer bonds may be left out.", "The remaining notes are on the crystal's structure and ground state.", "r²SCAN+rVV10 puts Cu's and Ag's filled d levels too high, so such a compound's gap is typically 0.6 to 1.1 eV too narrow, and can close."], "caution": "Some of these results are doubtful; see the notes after them.", "structure": {"cell": {"a": 9.617, "b": 15.542, "c": 9.269, "beta": 108.59}, "sites": [["Cu", "8f", 0.2116, 0.0508, 0.1653], ["C", "8f", 0.0065, 0.2029, 0.4224], ["C", "8f", 0.0482, 0.289, 0.4387], ["C", "8f", 0.0583, 0.3527, 0.1047], ["C", "8f", 0.1155, 0.2908, 0.7831], ["C", "8f", 0.2055, 0.004, 0.4858], ["C", "8f", 0.2043, 0.3282, 0.1619], ["C", "8f", 0.2361, 0.2408, 0.1701], ["O", "4e", 0, 0.7636, 0.25], ["N", "8f", 0.0754, 0.3713, 0.7713], ["N", "8f", 0.1337, 0.1781, 0.1306], ["N", "8f", 0.2067, 0.026, 0.3654], ["H", "8f", 0.0287, 0.4203, 0.0939], ["H", "8f", 0.0862, 0.1511, 0.4526], ["H", "8f", 0.163, 0.3066, 0.4843], ["H", "8f", 0.209, 0.1244, 0.8036]], "relaxed_in": "r²SCAN+rVV10", "starting_structure": "a measured one from the Crystallography Open Database"}, "values": {"stable_charges": null, "transition_levels": null, "formation_energy_with_fermi_level_at_valence_band_top_eV": null, "formation_energy_with_fermi_level_in_mid_gap_eV": null}, "ground_state": {"method": "r²SCAN+rVV10", "program": "our DFT code", "energy_above_hull_meV_per_atom": 292, "magnetic_order": "none"}, "notes_on_the_results": {"notes": ["The band edges are HSE06's, by our DFT code, 1.8 eV apart. Aligned by the mean electrostatic potential, HSE06's valence-band top lies 0.73 eV below r²SCAN+rVV10's, and its conduction-band bottom 0.31 eV above r²SCAN+rVV10's, whose gap is 0.81 eV with the supercell's settings. Unless it is said below, a deep level stays put while those edges move, so its depth changes by that edge's shift.", "The defect's levels aren't settled, since at a charge of +2 and +1 a run didn't finish or didn't settle.", "The study goes on without counting those runs of the defect, so none of the numbers below is settled. That leaves no calculated state at a charge of +2 and +1, though one there may be stable. It may lie far lower, so any formation energy below may be far too high, and any charge beyond those that were calculated is a guess. The states that are counted give no level in the gap.", "At a charge of 0, it has 2 C at 1.71 Å, where O had 2 C at 1.35 Å, and lies 0.8 Å off the site.", "Formation energy, not settled: 0.03 eV with the Fermi level in mid-gap (0.03 eV at the valence-band top and 0.03 eV at the conduction-band bottom), with chemical potentials, counted from the elements at 0 K, of −0.67 eV for S and −2.56 eV for O, in equilibrium with elemental C, elemental Cu, solid C₃H₆N₆, solid NH₄CH₂O₂N from the Materials Project, solid Cu₃S₂ (structure by analogy) and solid NH₃ from the Materials Project. By these energies the crystal can't form from H₂, N₂ and O₂ at 1000 K and 1 bar (−0.71 eV for H, −1.03 eV for N and −1.10 eV for O), so, of the growths that its competing phases allow, the one that needs the least of those gases is taken, whether or not it is the best. These energies put the crystal 292 meV per atom above its competing phases of other formulas, so it is taken as level with them, which narrows the chemical potentials' range or fixes them.", "At a charge of +2 and +1 at least one starting structure didn't settle, or rearranged the whole cell, and is left out.", "The remaining notes are on the crystal's structure and ground state.", "Its volume ends 5% smaller than in the measured structure from which it began. The calculation leaves out thermal and zero-point expansion."], "on_the_method": {"known_error": "This sort of defect wasn't checked systematically, but donors' levels deeper than 0.1 eV were 0.4 eV from measured ones on average, and anion vacancies' 0.6 eV; formation energies were 0.5 eV off for Schottky and Frenkel pairs, nearly all in halides, and a like calculation of neutral oxygen vacancies was 0.8 eV off."}}, "run_times": {"this_property": ["Our DFT code, r²SCAN single point, 2 runs (62 atoms): 11 s (18 k-points) and 20 s (4×4×4 k-mesh) on 16 vCPUs (AMD EPYC).", "Our DFT code, r²SCAN single point with band energies, 4 runs (62 atoms): from 13 s (30 k-points, bands at 4 k-points) to 33 s (32 k-points, bands at 78 k-points) on 16 vCPUs (AMD EPYC), summing to 87 s.", "Our DFT code, HSE06 single point with band energies (62 atoms, 3×3×3 k-mesh, bands at 4 k-points): 6.1 min on 32 vCPUs (Intel Xeon).", "Our DFT code, r²SCAN DFPT Γ-point phonons, permittivity and Born charges with their ground state (62 atoms, 32 k-points, further k-points of its own for the field's response): 7.9 min on 16 vCPUs (Intel Xeon).", "pydefect, finite-size charge corrections, 9 runs: 2 to 4 s each on 4 vCPUs (AMD EPYC), summing to 26 s.", "Its runs, timed or not, include those on the perfect crystal, and any on an element, but not those behind its hull of competing phases."]}}